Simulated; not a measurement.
{"step": "CH3C(O)CHCCHC* → CH2C(O)CHCCHC* + H*", "face": "Ru(0001)", "about": "Part of a network of reactions for the thermal atomic layer deposition of Ru on itself. The slab was cut from the crystal at rev-vdW-DF2's lattice (a = 2.711, c = 4.276 Å), and is 6.4 Å thick, with its lowest 50% of atoms held. In rev-vdW-DF2's tests of this slab with Cl, CO and an adatom, a finer k-mesh than the energies' moved an energy of adsorption by up to 0.01 eV (0.5%), a wider cell (where the site was the same) by 0.01 eV (0.6%), and more held layers by 0.07 eV (3.3%), where the percentages are of those energies' mean size.", "method": "Plane-wave PAW DFT in our DFT code. rev-vdW-DF2 made the structures and vibrations, from starts that learned potentials proposed, and r²SCAN+rVV10, optB88-vdW and RPBE are single points on those structures. optB88-vdW is close kin to rev-vdW-DF2, so their agreement shows little, and RPBE has no dispersion, so it binds large fragments too weakly. A star marks what is adsorbed. Each fragment is alone in its cell on a clean face, where a film that grows is crowded and rough. Energies are electronic, with no zero-point energy unless they say so. The slab is Ru64, with its lowest 32 atoms held, in a cell of 1.02 nm² by 25 Å, with a dipole correction. Its k-mesh is 2×2 shifted for structures and 3×3 shifted for energies, which are extrapolated from a Gaussian smearing of 0.2 eV. Each energy had a search for lower electronic states. rev-vdW-DF2's also tested for a magnet, and the other methods have spin only where it found one. Wavenumbers are with the slab held still, so by the reduced mass the stretch of a bond to one of its atoms is too low, by up to about half where that atom is much the lighter. Reactants and products are each at their lowest found, and apart, from runs that aren't among those timed here. Atoms count as bonded within 1.22 times the sum of their covalent radii plus 0.1 Å, and hollows of different stacking aren't told apart.", "search": "The learned potential PET-MAD began 18 scans and 40 guesses with the bonds half made, and refined the lowest, which it also tried at 24 other places. Another learned potential climbed from 32 copies of the lowest tops. DFT tried 2 of the lowest paths, and a lower one may exist. Moves between sites and conformers are taken to be faster than the step. One calculator jumped between all these structures, which is the likely cause of any warning on its trajectory's energy.", "known_errors": ["Against 15 barriers of small molecules on Ru, Rh, Ir and NiAl, derived from measurements (three are those of functionals that match molecular beams, one of them RPBE), the mean absolute error was 0.41 eV (46% of the mean size) in rev-vdW-DF2, 0.50 (55%) in r²SCAN+rVV10, 0.35 (39%) in optB88-vdW and 0.16 (18%) in RPBE. On average rev-vdW-DF2 put the 7 from the gas 0.56 eV (77%) too low, the 5 splittings on the surface 0.29 eV (31%) too low and the 3 recombinations 0.28 eV (22%) too high. In rev-vdW-DF2, 29 differences between them of over 0.2 eV (0.87 on average) were 58% off, and 86% had the right sign. So rev-vdW-DF2 missed our pass mark (0.2 eV and 25%, with differences under 50% off and 85% right in sign). RPBE met it. Trends between faces are barely tested. No measured case had a halogen, a precursor or a large ligand, or was on Mo or a silicide.", "A random 162 steps were searched again on PET-MAD alone, about three times as hard and from another seed. In rev-vdW-DF2 its top was over 0.1 eV lower (about 14% of a typical barrier) in 24, and that much higher in 11. Only 10 of the lower ones were converged saddles that lead to the products, and those were at most 0.5 eV lower.", "As a test of the program alone, VASP made r²SCAN+rVV10 single points on the same structures for 1099 steps of smaller fragments without spin. Its barriers differed from our DFT code's by a mean 0.004 eV (0.6% of their mean size), and by at most 0.03."], "outcome": "The top is a saddle that was converged on DFT's forces, with a negative curvature along its mode. DFT relaxations from its two sides gave the structures before and after it. Those could stop at 0.05 eV/Å, so either may be a shelf and no true minimum.", "top_above_the_reactants_eV": {"rev-vdW-DF2": 0.42, "r²SCAN+rVV10": 0.4, "optB88-vdW": 0.55, "RPBE": 0.63, "range": "0.23 eV, 46% of their mean size (0.15 eV without RPBE)"}, "reaction_energy_eV": {"rev-vdW-DF2": -0.35, "r²SCAN+rVV10": -0.41, "optB88-vdW": -0.23, "RPBE": -0.1, "range": "0.31 eV, 114% of their mean size (0.18 eV without RPBE)", "signs": "agree"}, "rates": {"about": "By transition-state theory, at kT/h over the highest in free energy of the top and the two sides, with no tunnelling, diffusion or count of equivalent paths. Where two fragments meet, a constant is per site, and is to be multiplied by both coverages. The adsorbate's atoms vibrate harmonically on a rigid slab, with imaginary modes and those under 50 cm⁻¹ raised to that, which understates the entropy of what is loosely bound.", "°C": [200, 300, 400], "forward": {"rev-vdW-DF2_zero_point_change_to_the_top_eV": -0.15, "rev-vdW-DF2_prefactor_over_the_top_at_300_°C_per_s": "1.5e+12", "log10_rate_constant_per_s": {"rev-vdW-DF2": [9.3, 9.8, 10.2], "r²SCAN+rVV10": [9.5, 10.0, 10.3], "optB88-vdW": [7.9, 8.6, 9.2], "RPBE": [7.1, 8.0, 8.6], "range": [2.4, 2.0, 1.7], "range_without_RPBE": [1.6, 1.4, 1.1]}}, "backward": {"rev-vdW-DF2_zero_point_change_to_the_top_eV": -0.02, "rev-vdW-DF2_prefactor_over_the_top_at_300_°C_per_s": "1.6e+13", "log10_rate_constant_per_s": {"rev-vdW-DF2": [5.1, 6.5, 7.6], "r²SCAN+rVV10": [4.6, 6.1, 7.2], "optB88-vdW": [4.9, 6.4, 7.5], "RPBE": [5.5, 6.9, 7.9], "range": [0.9, 0.8, 0.7], "range_without_RPBE": [0.5, 0.4, 0.4]}}}, "in_rev-vdW-DF2": {"apart": {"CH3C(O)CHCCHC*": "C to 3 Ru; C to 1 Ru (×2); C to 2 Ru; O to 1 Ru", "CH2C(O)CHCCHC*": "C to 3 Ru (×2); C to 1 Ru (×4); O to 1 Ru", "H*": "H to 3 Ru"}, "along_the_path": {"before": {"eV_against_the_top_on_the_structures_mesh": -0.43, "parting_C8–H9_Å": 1.1, "bonded": "C to 3 Ru; C to 1 Ru (×2); C to 2 Ru; O to 1 Ru"}, "top": {"eV_against_the_top_on_the_structures_mesh": 0.0, "parting_C8–H9_Å": 1.5, "bonded": "C to 3 Ru (×2); C to 1 Ru (×4); H to 1 Ru; O to 1 Ru"}, "after": {"eV_against_the_top_on_the_structures_mesh": -0.69, "parting_C8–H9_Å": 2.45, "bonded": "C to 3 Ru (×2); C to 1 Ru (×4); H to 3 Ru; O to 1 Ru"}}, "at_the_top": {"bonds_to_the_slab_Å": {"C1–Ru(s)": [2.0, 2.04, 2.06], "C2–Ru(s)": [2.18], "C4–Ru(s)": [2.1, 2.33, 2.49], "C5–Ru(s)": [2.18], "C7–Ru(s)": [2.52], "C8–Ru(s)": [2.33], "H9–Ru(s)": [1.69], "O12–Ru(s)": [2.03]}, "own_bonds_Å": {"C1–C2": 1.45, "C2–C4": 1.46, "C4–C5": 1.47, "C5–C7": 1.46, "C7–C8": 1.49, "C7–O12": 1.32}, "bader_charge_e": -1.32, "bader_charges_e": {"C1": -0.5, "C2": -0.09, "C4": -0.25, "C5": -0.13, "C7": 0.63, "C8": -0.12, "O12": -1.05}, "work_function_eV": {"clean": 5.3, "with_it": 4.69}, "d_band_centre_of_the_bonded_atoms_when_clean_eV": -1.46, "largest_move_of_a_slab_atom_Å": 0.14, "wavenumbers_cm-1": "967i 129 156 214 255 310 317 361 400 422 452 460 490 527 553 619 641 781 821 836 876 1018 1057 1103 1108 1120 1160 1250 1292 1330 1396 1814 2961 2989 2997 3047", "structure_Å": "C1 0.00 0.00 1.29; C2 1.16 -0.35 2.08; H3 1.09 -1.09 2.89; C4 2.46 0.17 1.68; C5 3.67 -0.52 2.13; H6 3.56 -1.44 2.73; C7 5.01 0.05 2.10; C8 6.21 -0.77 2.39; H9 7.48 -0.91 1.60; H10 6.86 -0.24 3.10; H11 5.99 -1.79 2.73; O12 5.20 1.36 2.02; Ru(s) -1.44 -0.89 0.14; Ru(s) -0.08 1.59 0.07; Ru(s) 1.30 -0.93 -0.02; Ru(s) 2.60 1.50 0.06; Ru(s) 3.97 -0.89 0.01; Ru(s) 6.69 -0.90 0.11; Ru(s) 5.33 1.52 0.00"}}, "run_times": ["a search for a fragment's poses with the learned potential PET-MAD (76 atoms): 522 s on 16 vCPUs (AMD EPYC).", "a search for a step's saddles with the learned potential PET-MAD (76 atoms): 303 s on 16 vCPUs (AMD EPYC).", "rev-vdW-DF2 search for a saddle and its ends in our DFT code, with the learned potential PET-MAD choosing the steps (76 atoms): 900 s on 16 vCPUs (AMD EPYC).", "rev-vdW-DF2 relaxation of a slab in our DFT code (64 atoms): 29 s on 16 vCPUs (AMD EPYC).", "rev-vdW-DF2 single point on a slab in our DFT code, with a search for lower electronic states, 3 runs (64 to 76 atoms): 18 to 1,264 s each on 16 vCPUs (AMD EPYC, Intel Xeon).", "r²SCAN+rVV10 single point on a slab in our DFT code, with a search for lower electronic states, 2 runs (64 to 76 atoms): 115 to 408 s each on 16 vCPUs (AMD EPYC, Intel Xeon).", "optB88-vdW single point on a slab in our DFT code, with a search for lower electronic states, 2 runs (64 to 76 atoms): 35 to 138 s each on 16 vCPUs (AMD EPYC, Intel Xeon).", "RPBE single point on a slab in our DFT code, with a search for lower electronic states, 2 runs (64 to 76 atoms): 31 to 42 s each on 16 vCPUs (AMD EPYC).", "searches for saddles and their ends with a learned potential, and not DFT (76 atoms): 15 s on one shared H100.", "rev-vdW-DF2 force constants of an adsorbate by finite differences in our DFT code, 2 runs (76 atoms): 832 to 913 s each on 16 vCPUs (Intel Xeon)."]}